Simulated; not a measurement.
{"formula": "GaAs3O9", "space_group": "Cc", "property": "electric field gradients and quadrupole couplings", "method": {"name": "r²SCAN", "program": "dft", "known_error": "In our tests on 74 crystals, 83 quadrupole couplings of various elements lay typically 10% from the measured ones, and within 25% four times in five, though small ones can be far off."}, "notes": ["The gradients are for atoms at rest. Vzz is the tensor's principal value of largest size. A coupling is the size of eQVzz/h, for the isotope's tabulated quadrupole moment Q (Stone, IAEA, INDC(NDS)-0833, 2021). A site's number counts its element's sites in the structure's order.", "The remaining notes are on the crystal's structure and ground state.", "The gap in r²SCAN is typically 20 to 30% too narrow, by our tests."], "caution": "Some of these results are doubtful; see the notes after them.", "structure": {"cell": {"a": 13.481, "b": 6.665, "c": 9.672, "beta": 126.99}, "sites": [["Ga", "4a", 0, 0.2343, 0], ["As", "4a", 0.1295, 0.104, 0.8167], ["As", "4a", 0.2393, 0.4605, 0.7281], ["As", "4a", 0.3694, 0.0806, 0.6803], ["O", "4a", 0.0122, 0.1046, 0.8276], ["O", "4a", 0.1217, 0.0455, 0.1757], ["O", "4a", 0.1427, 0.3471, 0.7668], ["O", "4a", 0.1495, 0.3823, 0.0697], ["O", "4a", 0.2655, 0.2755, 0.6255], ["O", "4a", 0.2779, 0.0851, 0.0107], ["O", "4a", 0.3628, 0.4584, 0.4154], ["O", "4a", 0.404, 0.0309, 0.3562], ["O", "4a", 0.4819, 0.166, 0.6757]], "relaxed_in": "r²SCAN", "starting_structure": "a calculated one from the Alexandria database"}, "values": {"sites": {"Ga": {"Vzz_1e21_V_per_m2": 0.73, "asymmetry": 0.72, "isotope": "69Ga", "quadrupole_coupling_size_MHz": 3.03, "highest_NQR_line_MHz": 1.64}, "As1": {"Vzz_1e21_V_per_m2": -14.1, "asymmetry": 0.58, "Vzz_axis": "at 28° to its shortest bond (to O)", "isotope": "75As", "quadrupole_coupling_size_MHz": 106, "highest_NQR_line_MHz": 55.9}, "As2": {"Vzz_1e21_V_per_m2": -14.4, "asymmetry": 0.86, "Vzz_axis": "at 30° to its shortest bond (to O)", "isotope": "75As", "quadrupole_coupling_size_MHz": 108, "highest_NQR_line_MHz": 60.5}, "As3": {"Vzz_1e21_V_per_m2": -15.0, "asymmetry": 0.55, "Vzz_axis": "at 29° to its shortest bond (to O)", "isotope": "75As", "quadrupole_coupling_size_MHz": 113, "highest_NQR_line_MHz": 59.4}, "O1": {"Vzz_1e21_V_per_m2": 15.3, "asymmetry": 0.2, "isotope": "17O", "quadrupole_coupling_size_MHz": 9.45, "highest_NQR_line_MHz": 2.81}, "O2": {"Vzz_1e21_V_per_m2": 15.1, "asymmetry": 0.21, "isotope": "17O", "quadrupole_coupling_size_MHz": 9.34, "highest_NQR_line_MHz": 2.78}, "O3": {"Vzz_1e21_V_per_m2": 15.8, "asymmetry": 0.57, "isotope": "17O", "quadrupole_coupling_size_MHz": 9.78, "highest_NQR_line_MHz": 2.78}, "O4": {"Vzz_1e21_V_per_m2": 15.2, "asymmetry": 0.41, "isotope": "17O", "quadrupole_coupling_size_MHz": 9.42, "highest_NQR_line_MHz": 2.74}, "O5": {"Vzz_1e21_V_per_m2": 16.3, "asymmetry": 0.51, "isotope": "17O", "quadrupole_coupling_size_MHz": 10.1, "highest_NQR_line_MHz": 2.89}, "O6": {"Vzz_1e21_V_per_m2": 16.7, "asymmetry": 0.54, "isotope": "17O", "quadrupole_coupling_size_MHz": 10.4, "highest_NQR_line_MHz": 2.95}, "O7": {"Vzz_1e21_V_per_m2": 15.7, "asymmetry": 0.19, "isotope": "17O", "quadrupole_coupling_size_MHz": 9.69, "highest_NQR_line_MHz": 2.89}, "O8": {"Vzz_1e21_V_per_m2": 16.0, "asymmetry": 0.31, "isotope": "17O", "quadrupole_coupling_size_MHz": 9.89, "highest_NQR_line_MHz": 2.91}, "O9": {"Vzz_1e21_V_per_m2": 15.8, "asymmetry": 0.26, "isotope": "17O", "quadrupole_coupling_size_MHz": 9.81, "highest_NQR_line_MHz": 2.9}}}, "ground_state": {"method": "r²SCAN", "program": "dft", "energy_above_hull_meV_per_atom": 34, "magnetic_order": "none"}, "notes_on_the_results": {"notes": ["By Löwdin's projections, As1's p orbital along the axis of Vzz holds 0.64 electrons, and the two across it 0.64 each on average; As2's p orbital along the axis of Vzz holds 0.64 electrons, and the two across it 0.64 each on average; As3's p orbital along the axis of Vzz holds 0.65 electrons, and the two across it 0.64 each on average. These counts move charge from anions to cations, so they compare only between sites with like neighbours, and to about 0.03 electron. In our tests an imbalance of under 0.2 electron followed the gradient poorly.", "Where the asymmetry is near 1, Vzz's sign and axis say little."]}, "run_times": {"this_property": ["r²SCAN single point with electric field gradients (26 atoms, 120 k-points): 18 s on 16 vCPUs (AMD EPYC).", "r²SCAN single point (26 atoms, 120 k-points): 33 s on 16 vCPUs (AMD EPYC).", "Together these used 14 vCPU-minutes."]}}